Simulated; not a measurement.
{"formula": "SrCaNiSi", "space_group": "R3m", "property": "relaxed structure and formation energy", "method": {"name": "r²SCAN+rVV10", "program": "dft", "known_error": "On layered crystals in our tests, it missed measured formation enthalpies by 0.08 eV per atom and volumes by 1.9% on average. Its competing phases and elements may have used any of our builds. Put on one zero, their energies agreed within 0.13 meV per atom in nine of ten, but about one magnetic run in fifty ended in another state."}, "notes": ["A learned potential took the relaxation's first steps, and DFT finished it. No distortion of lower symmetry was looked for, except any that an order of spins or orbitals brings, so the crystal may be unstable against one.", "The hull is built from a list of measured and predicted phases of these elements, in the same method. Most of those were relaxed by a learned potential and then loosely by DFT, which in a few left the potential's cell as it was.", "In our tests the cohesive energies of 22 transition metals missed by 0.4 eV per atom on average, and a compound carries its elements' errors in proportion.", "The states at the Fermi level are averaged over about 0.1 eV.", "Our list of phases has no other structure of this formula, so none was compared."], "values": {"formation_energy_eV_per_atom": -0.405, "energy_above_hull_meV_per_atom": 71, "cohesive_energy_eV_per_atom": 3.88, "band_gap_eV": 0.0, "states_at_fermi_level_per_eV_per_atom": 0.76, "unenhanced_sommerfeld_coefficient_mJ_per_K2_per_mol_of_atoms": 1.79, "density_g_per_cm3": 3.19, "volume_Å3_per_atom": 27.94, "magnetic_order": "none", "dimensions_of_bonding": 2, "is_polar": true, "nearest_neighbours_Å": {"Ni–Si": 2.34, "Ca–Ni": 3.0, "Sr–Si": 3.16}, "neighbours": {"Sr": "3 Si at 3.16 Å, 3 Ni at 3.16 Å, 1 Ca at 4.02 Å and 6 Sr at 4.05 Å", "Ca": "3 Ni at 3.00 Å and 3 Si at 3.00 Å", "Ni": "3 Si at 2.34 Å, 3 Ca at 3.00 Å and 3 Sr at 3.16 Å", "Si": "3 Ni at 2.34 Å, 3 Ca at 3.00 Å and 3 Sr at 3.16 Å"}, "lowest_mixture_of_other_formulas": [{"formula": "CaNi2Si", "space_group": "P6_3/mmc", "share_of_atoms": 0.5, "formation_energy_eV_per_atom": -0.532, "structure_is_from": "the Materials Project"}, {"formula": "SrCaSi", "space_group": "Pnma", "share_of_atoms": 0.375, "formation_energy_eV_per_atom": -0.561, "structure_is_from": "the Materials Project"}, {"formula": "Sr", "share_of_atoms": 0.125}], "energy_above_that_mixture_meV_per_atom": 71}, "structure": {"cell": {"a": 4.049, "c": 23.61}, "sites": [["Sr", "3a", 0, 0, 0], ["Ca", "3a", 0, 0, 0.1703], ["Ni", "3a", 0, 0, 0.757], ["Si", "3a", 0, 0, 0.4236]], "relaxed_in": "r²SCAN+rVV10", "before_relaxation": {"source": "a calculated one from the Alexandria database", "space_group": "R3m", "cell": {"a": 4.103, "c": 23.492}, "sites": [["Sr", "3a", 0, 0, 0], ["Ca", "3a", 0, 0, 0.1684], ["Ni", "3a", 0, 0, 0.7564], ["Si", "3a", 0, 0, 0.4229]]}}, "notes_on_the_results": {"notes": ["The strongest bonds, judged by their lengths, form layers, and the shortest contact between those is Sr–Ca at 4.50 Å.", "The formation energy is relative to fcc Sr (ferromagnetic in r²SCAN+rVV10, unlike the real metal; the moments lower that metal by about 8 meV per Sr atom), fcc Ca, ferromagnetic fcc Ni and diamond Si.", "No lower state came from starting with parallel or opposed spins."]}, "run_times": {"relaxation_and_ground_state": ["The learned potential PET-OMat, first guess at the structure, which DFT may not use (4 atoms): 7 s on 4 vCPUs (AMD EPYC).", "r²SCAN+rVV10 single point, 7 runs: from 7 s (4 atoms, 338 k-points, light settings) to 21 s (8 atoms, 169 k-points, spin-polarised, light settings) on 4 vCPUs (AMD EPYC), summing to 89 s.", "r²SCAN+rVV10 single point, 2 runs (8 atoms, 196 k-points, spin-polarised, light settings): 9 to 33 s each on 16 vCPUs (AMD EPYC).", "r²SCAN+rVV10 relaxation (4 atoms, 392 k-points, 6 steps): 17 s on 4 vCPUs (AMD EPYC).", "r²SCAN+rVV10 relaxation (4 atoms, 2,048 k-points, 6 steps): 23 s on 16 vCPUs (AMD EPYC).", "r²SCAN+rVV10 single point with band energies (4 atoms, 400 k-points, bands at 213 k-points): 22 s on 4 vCPUs (AMD EPYC).", "Together these used 26 vCPU-minutes."]}}